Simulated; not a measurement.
{"formula": "Mg2AuGa", "space_group": "Fm-3m", "property": "Bader charges", "method": {"name": "r²SCAN, with Bader's analysis of the density", "program": "our DFT code", "known_error": "In our tests on over 100 crystals, our DFT code's and VASP's mean charges of an element differed by 0.01 e in the median, and by about 0.3 e at most, in perchlorates, where our DFT code's match a calculation with all the electrons."}, "notes": ["A Bader charge is not an oxidation state: in a salt it's usually smaller, and in an alloy it also counts how the atoms share the space.", "Our own script averages the atoms' charges, and gives any maximum of the density on a bond between two like atoms of a non-metal or metalloid to those atoms.", "Electrons between the atoms, as in an electride, count as an atom's unless the density has a maximum there.", "The values leave out spin–orbit coupling."], "structure": {"cell": {"a": 6.59}, "sites": [["Mg", "8c", 0.25, 0.25, 0.25], ["Au", "4a", 0, 0, 0], ["Ga", "4b", 0.5, 0.5, 0.5]], "relaxed_in": "r²SCAN", "starting_structure": "a calculated one from the Alexandria database"}, "values": {"mean_charges_e": {"Mg": 1.6, "Au": -2.1, "Ga": -1.09}, "mean_basin_volumes_Å3": {"Mg": 6.0, "Au": 33.4, "Ga": 26.2}}, "ground_state": {"method": "r²SCAN", "program": "our DFT code", "energy_above_hull_meV_per_atom": 49, "magnetic_order": "none"}, "notes_on_the_results": {"notes": ["The remaining notes are on the crystal's structure and ground state.", "Another structure of this formula, one from Alexandria in space group P2_1/m, lies 43 meV per atom below the crystal."]}, "run_times": {"this_property": ["Our DFT code, r²SCAN single point with Bader charges (4 atoms, 14×14×14 k-mesh): 10 s on 4 vCPUs (Intel Xeon)."]}}